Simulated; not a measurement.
{"formula": "K2MgPd3F12", "space_group": "C2/m", "property": "electric field gradients and quadrupole couplings", "method": {"name": "r²SCAN", "program": "dft", "known_error": "In our tests on 74 crystals, none a known magnet or with a U, 83 quadrupole couplings lay typically 10% from the measured ones, but small ones can be far off, and in four salts with nearly degenerate d orbitals Fe's Mössbauer splittings were mostly 1.6 to 3 times too large."}, "notes": ["The gradients are for atoms at rest. Vzz is the tensor's principal value of largest size. A coupling is the size of eQVzz/h, for the isotope's tabulated quadrupole moment Q (Stone, IAEA, INDC(NDS)-0833, 2021). A site's number counts its element's sites in the structure's order.", "The gradients are those of the magnetic state, whose order, uneven filling of the orbitals or slight distortion can give a site a gradient or an asymmetry that the structure's symmetry forbids. Where it makes a site's atoms differ, the largest is given. An NQR line leaves out the hyperfine field of that order, which would split it.", "The remaining notes are on the crystal's structure and ground state.", "Without a U, r²SCAN can turn an insulating oxide or halide with moments into a metal.", "r²SCAN can give a metal moments that are too large, or that the real one lacks, and can choose the wrong order."], "caution": "Some of these results are doubtful; see the notes after them.", "structure": {"cell": {"a": 12.742, "b": 7.479, "c": 7.426, "beta": 121.97}, "sites": [["K", "4i", 0.328, 0, 0.6686], ["Mg", "2a", 0, 0, 0], ["Pd", "2c", 0, 0, 0.5], ["Pd", "4e", 0.25, 0.25, 0], ["F", "4i", 0.0577, 0, 0.3071], ["F", "4i", 0.3244, 0, 0.0578], ["F", "8j", 0.1224, 0.1914, 0.0779], ["F", "8j", 0.137, 0.1891, 0.6667]], "relaxed_in": "r²SCAN", "starting_structure": "a calculated one from the Alexandria database"}, "values": {"sites": {"K": {"Vzz_1e21_V_per_m2": 0.57, "asymmetry": 0.38, "isotope": "39K", "quadrupole_coupling_size_MHz": 0.828, "highest_NQR_line_MHz": 0.424}, "Mg": {"Vzz_1e21_V_per_m2": 0.96, "asymmetry": 0.26, "Vzz_axis": "along c", "isotope": "25Mg", "quadrupole_coupling_size_MHz": 4.63, "highest_NQR_line_MHz": 1.37}, "Pd1": {"Vzz_1e21_V_per_m2": null}, "Pd2": {"Vzz_1e21_V_per_m2": null}, "F1": {"Vzz_1e21_V_per_m2": 18.0, "asymmetry": 0.18}, "F2": {"Vzz_1e21_V_per_m2": 17.3, "asymmetry": 0.41}, "F3": {"Vzz_1e21_V_per_m2": 12.1, "asymmetry": 0.32}, "F4": {"Vzz_1e21_V_per_m2": 14.6, "asymmetry": 0.38}}}, "ground_state": {"method": "r²SCAN", "program": "dft", "energy_above_hull_meV_per_atom": 73, "magnetic_order": "antiferromagnetic", "kind_of_order_is_decided_in_this_method": false}, "notes_on_the_results": {"notes": ["In 10²¹ V/m², Vzz comes out as +19.5 (asymmetry 0.19) at Pd1 and +7.58 (asymmetry 0.90) at Pd2. That isn't given as a value, since it's what is left of large parts that cancel, on which our codes have disagreed.", "At K, F1, F2, F3 and F4, a coarser mesh of k-points may change the gradient by up to a quarter, or by 0.04 × 10²¹ V/m² where it is small.", "Where the asymmetry is near 1, Vzz's sign and axis say little.", "The remaining notes are on the crystal's structure and ground state.", "The crystal's relaxation began in space group R-3m with 18 atoms in the primitive cell, and didn't keep that symmetry.", "The magnetic order is undecided, since the lowest states are too close to rank with confidence.", "Against the structure on which the magnetic orders were first compared, the lowest one's relaxation strains the crystal by up to 3.2% and shifts atoms by up to 0.13 Å."]}, "run_times": {"this_property": ["r²SCAN single point with electric field gradients, 2 runs (36 atoms, spin-polarised): 89 s (98 k-points) and 2.8 min (192 k-points) on 16 vCPUs (Intel Xeon)."]}}